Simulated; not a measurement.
{"formula": "SrGeF6", "space_group": "R-3", "property": "band gap under pressure", "method": {"name": "r²SCAN, from cells of slightly less and more volume with the shape and atoms relaxed, at 0 K", "program": "dft", "known_error": "In our tests of r²SCAN on nine mostly stiff crystals without moments, the gap's dE/d ln V was on average 1.0 eV from the measured one and its dE/dP 7 meV per GPa, though a soft crystal's error per GPa can be many times that."}, "notes": ["The remaining notes are on the crystal's structure and ground state.", "The gap of a halide in r²SCAN is typically 25 to 35% too narrow, by our tests."], "caution": "Some of these results are doubtful; see the notes after them.", "values": {"gap_slope_with_pressure_meV_per_GPa": 61.8, "gap_slope_with_log_volume_eV": -0.63, "least_direct_gap_slope_with_log_volume_eV": -0.91, "hydrostatic_bulk_modulus_GPa": 10.2}, "structure": {"cell": {"a": 5.307, "c": 14.743}, "sites": [["Sr", "3a", 0, 0, 0], ["Ge", "3b", 0, 0, 0.5], ["F", "18f", -0.0139, 0.2689, 0.571]], "relaxed_in": "r²SCAN", "starting_structure": "a calculated one, made by putting other elements into a structure from the Materials Project or the Crystallography Open Database and relaxing it with the learned potential PET-OMat"}, "ground_state": {"method": "r²SCAN", "program": "dft", "energy_above_hull_meV_per_atom": 23, "band_gap_eV": 7.3, "magnetic_order": "none"}, "notes_on_the_results": {"notes": ["With 2% less and more volume (steps of 0.02 in ln V), and the shape and atoms relaxed, the pressure changes by +0.21 and −0.20 GPa, which is a bulk modulus of 10.2 GPa. Each 1% of volume changes a by 0.48% and c by 0.03%.", "The r²SCAN gap changes by +13 meV when squeezed and by −12 meV when stretched, so dE/d ln V is −0.63 eV and dE/dP is 61.8 meV per GPa.", "The least direct gap changes by +16 meV when squeezed and by −20 meV when stretched, so its dE/d ln V is −0.91 eV and its dE/dP is 89.2 meV per GPa.", "A slope of under 1 eV in the volume is within the method's error, so even its sign is unsure.", "The remaining notes are on the crystal's structure and ground state.", "The crystal lies 23 meV per atom above another structure of this formula, one built by analogy with a form of BaGeF₆, in space group R-3m."]}, "run_times": {"this_property": ["r²SCAN relaxation in a fixed cell, 7 runs (8 atoms, 7×7×7 k-mesh): from 5 s (2 steps) to 11 s (4 steps) on 16 vCPUs (AMD EPYC), summing to 53 s.", "r²SCAN single point with band energies, 3 runs (8 atoms, 98 k-points, bands at 51 k-points): 10 to 11 s each on 4 vCPUs (AMD EPYC), summing to 31 s.", "Together these used 16 vCPU-minutes."]}}